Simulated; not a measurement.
{"subject": "Segregation of Si to the coincidence interface of Rh(111) with Ta-terminated WC-type TaN(0001)", "series": ["Guests at the coincidence interface of Rh(111) with Ta-terminated WC-type TaN(0001), in which the guest changes", "Si at the interfaces of Rh (fcc), in which the other material or the faces that meet changes"], "method": "Plane-wave PAW r²SCAN, at a cutoff of 510 eV, with no spin–orbit coupling, zero-point energy or entropy. The periodic cell has 187 sites and one guest for every 1.00 nm² of the interface, 10.7 Å from its images. Its size is fixed, and its second interface, whose atoms are held, is 13.3 Å away across the Rh. The learned potential PET-MAD proposed forms at the interface from 72 starts. r²SCAN relaxed 10 of those forms, mostly the likeliest to be lowest. The perfect crystal, in a cell of 108 sites, was searched likewise. The starts had the guest both on sites and in holes, and an atom that it replaces goes to the perfect crystal. A guest beside a vacancy wasn't tried, and a large one may lie lower there. Nor was it tried on the sites of the TaN or inside that, where it may lie lower. Relaxations ran to 0.015 eV/Å, looser than the program's default, on 4 k-points with a Gaussian smearing of 0.25 eV. Each energy is a single point on 25 k-points, at a smearing of 0.15 eV, with a search for lower electronic states, extrapolated to no smearing. In those the program solves a few k-points and interpolates to the rest, which isn't its default, and the search's trials take a coarser mesh. The other cells' meshes are about as dense. The other methods are such single points on r²SCAN's lowest structures, scaled to their own volume of Rh: PBEsol (480 eV, lengths × 0.9943) and RPBE (480 eV, lengths × 1.0142). Neighbours are an element's atoms up to 1.25 times as far as its nearest. A segregation energy is a form's energy less that of the guest's lowest form in the perfect crystal, so a negative one means that the interface binds it. Whether the guest would dissolve or precipitate isn't tested.", "known_errors": "In our tests on 6 cases at interfaces, twice the area moved the lowest segregation energy by 0.04 eV on average (8% of the mean size, and at most 0.11 eV), and the change in the work of separation by 0.07 eV on average (8% of the mean size, and at most 0.18 eV). Harder searches on other potentials found a form over 0.05 eV lower, in the bulk or at the interface, in none of 20 random cases, and on the faces in 4 of 20. None of those tests had a compound wire or SiO2. ", "lab_check": "Too few measurements could be compared to pass or fail our segregation energies at interfaces. Against the only one, a loosely measured enthalpy at Al's interface with Al₂O₃, r²SCAN bound the guest too weakly, by 57% of the measured size.", "clean_interface": {"method": "r²SCAN", "surface_cells_of_wire_and_partner": [16, 13], "angle_between_their_shortest_lattice_vectors_deg": 13.9, "wire_strain_percent": 0, "partner_principal_strains_percent": [1.5, 1.5], "wire_thickness_A": 13.3, "partner_thickness_A": 10.9, "wire_atoms_in_a_full_layer": 16, "wire_atoms_added_at_the_interface": 0, "wires_outer_layers": [{"atoms": 16, "spacing_from_the_partners_first_layer_A": 2.23}], "pairs_across_the_interface": {"Rh-N": {"shortest_A": 3.6}, "Rh-Ta": {"shortest_A": 2.46, "within_3.74_A": {"pairs_per_nm2": 54.0, "mean_A": 2.97}}}, "work_of_separation_J_m2": 5.8, "work_of_parting_one_layer_within_the_wire_J_m2": 3.48, "found_by": "learned potentials' searches over translations and the number of the wire's atoms, with the lowest forms relaxed in r²SCAN. The orientation and termination were chosen, and the interface was kept sharp."}, "in_the_perfect_crystal": [{"form": "in place of Rh", "r²SCAN": {"site_without_the_guest": {"neighbours": "12 Rh at a mean 2.69 Å", "Voronoi_volume_A3": 13.7}, "guest_to_neighbours_A": {"Rh": [2.66, 2.66, 2.66, 2.66, 2.66, 2.66, 2.66, 2.66, 2.66, 2.66, 2.66, 2.66]}, "guest_Voronoi_volume_A3": 13.3, "largest_move_of_the_host_A": 0.03, "guest_Bader_charge_e": 0.66}}], "at_the_interface": [{"form": "in place of Rh, 3.4 Å from the plane", "such_places_per_nm2": 3.0, "r²SCAN": {"site_without_the_guest": {"neighbours": "12 Rh at a mean 2.70 Å", "Voronoi_volume_A3": 13.9}, "guest_to_neighbours_A": {"Rh": [2.55, 2.56, 2.6, 2.61, 2.64, 2.65, 2.65, 2.67, 2.7, 2.73, 2.82, 2.96]}, "guest_Voronoi_volume_A3": 13.4, "largest_move_of_the_host_A": 0.17, "guest_Bader_charge_e": 0.62, "segregation_energy_eV": 0.0}}, {"form": "in place of Rh, 3.4 Å from the plane", "such_places_per_nm2": 3.0, "r²SCAN": {"site_without_the_guest": {"neighbours": "12 Rh at a mean 2.71 Å", "Voronoi_volume_A3": 14.0}, "guest_to_neighbours_A": {"Rh": [2.56, 2.58, 2.62, 2.63, 2.65, 2.65, 2.66, 2.69, 2.69, 2.75, 2.81, 2.94]}, "guest_Voronoi_volume_A3": 13.6, "largest_move_of_the_host_A": 0.08, "guest_Bader_charge_e": 0.6, "segregation_energy_eV": 0.03}}, {"form": "in place of Rh, 3.4 Å from the plane (the tightest site)", "such_places_per_nm2": 3.0, "r²SCAN": {"site_without_the_guest": {"neighbours": "12 Rh at a mean 2.69 Å", "Voronoi_volume_A3": 13.7}, "guest_to_neighbours_A": {"Rh": [2.51, 2.58, 2.61, 2.61, 2.62, 2.65, 2.67, 2.67, 2.71, 2.72, 2.77, 2.82]}, "guest_Voronoi_volume_A3": 13.3, "largest_move_of_the_host_A": 0.09, "guest_Bader_charge_e": 0.63, "segregation_energy_eV": 0.03}}, {"form": "in place of Rh, 3.4 Å from the plane", "such_places_per_nm2": 1.0, "r²SCAN": {"site_without_the_guest": {"neighbours": "12 Rh at a mean 2.70 Å", "Voronoi_volume_A3": 13.9}, "guest_to_neighbours_A": {"Rh": [2.63, 2.63, 2.63, 2.64, 2.64, 2.64, 2.65, 2.65, 2.65, 2.77, 2.77, 2.77]}, "guest_Voronoi_volume_A3": 13.5, "largest_move_of_the_host_A": 0.03, "guest_Bader_charge_e": 0.6, "segregation_energy_eV": 0.07}}, {"form": "in place of Rh, 3.3 Å from the plane", "such_places_per_nm2": 3.0, "r²SCAN": {"site_without_the_guest": {"neighbours": "12 Rh at a mean 2.71 Å", "Voronoi_volume_A3": 14.1}, "guest_to_neighbours_A": {"Rh": [2.59, 2.63, 2.65, 2.66, 2.66, 2.67, 2.69, 2.7, 2.7, 2.77, 2.78, 2.81]}, "guest_Voronoi_volume_A3": 13.8, "largest_move_of_the_host_A": 0.06, "guest_Bader_charge_e": 0.55, "segregation_energy_eV": 0.07}}, {"form": "in place of Rh, 3.4 Å from the plane", "such_places_per_nm2": 3.0, "r²SCAN": {"site_without_the_guest": {"neighbours": "12 Rh at a mean 2.71 Å", "Voronoi_volume_A3": 14.0}, "guest_to_neighbours_A": {"Rh": [2.59, 2.61, 2.63, 2.64, 2.65, 2.65, 2.66, 2.66, 2.75, 2.75, 2.78, 2.83]}, "guest_Voronoi_volume_A3": 13.6, "largest_move_of_the_host_A": 0.06, "guest_Bader_charge_e": 0.58, "segregation_energy_eV": 0.11}}, {"form": "in place of Rh, 1.1 Å from the plane (the roomiest site)", "such_places_per_nm2": 3.0, "r²SCAN": {"site_without_the_guest": {"neighbours": "2 Ta at a mean 2.77 Å and 9 Rh at a mean 2.71 Å", "Voronoi_volume_A3": 14.5}, "guest_off_that_site_A": 0.35, "guest_to_neighbours_A": {"Rh": [2.37, 2.39, 2.49, 2.52, 2.54, 2.65, 2.66, 2.86], "Ta": [2.75, 3.23, 3.35]}, "guest_Voronoi_volume_A3": 13.5, "largest_move_of_the_host_A": 0.54, "guest_Bader_charge_e": 0.67, "segregation_energy_eV": 0.27}}], "lowest_form": {"segregation_energy_eV": {"r²SCAN": 0.0, "PBEsol": -0.03, "RPBE": -0.02}, "agreement": "In r²SCAN, PBEsol and RPBE the value is within 0.05 eV of zero."}, "cohesion": {"method": "The cell is parted between its two materials by 13 Å of vacuum, with a dipole correction, and relaxed. The change in the work of separation is the guest's energy on the faces less that in its lowest form at the interface (Rice and Wang's measure), so a positive one strengthens it and a negative one embrittles it. This is ideal brittle parting, with no plasticity, and it matters only as far as the guest gathers there. r²SCAN relaxed 5 of the potential's forms on the faces. The two materials stay joined at the cell's second interface.", "lab_check": "This sort missed its lab check, of the sign of a guest's effect on adhesion. With the guest in the lowest form that counted on either face, r²SCAN (in some cases r²SCAN+rVV10) had the right sign in 12 of 13 cases where it lowers a measured adhesion, and in 6 of 11 where it raises one (3 of 11 before we found values on oxides' faces unsound, and stopped counting them). With the guest kept on the wire's face those were 9 of 13 and 9 of 11. Most of the measurements are loose, and a bare face can be far more reactive than a real one.", "doubts": ["Some of these results are doubtful; see the notes after them."], "with_the_guest_on_the_face_of_the_wire": {"form": "in place of Rh, 0.1 Å beneath the outermost plane of the face of Rh", "r²SCAN": {"site_without_the_guest": {"neighbours": "9 Rh at a mean 2.68 Å"}, "guest_to_neighbours_A": {"Rh": [2.52, 2.52, 2.52, 2.66, 2.67, 2.67, 2.67, 2.67, 2.68]}, "largest_move_of_the_host_A": 0.03, "guest_Bader_charge_e": 0.52, "change_in_work_function_eV": -0.03, "segregation_energy_eV": -0.62}, "change_in_work_of_separation_eV_per_guest": {"r²SCAN": -0.62, "PBEsol": -0.61, "RPBE": -0.51}}, "with_the_guest_on_the_face_of_the_other_material": {"form": "added, 1.9 Å beyond the outermost plane of the face of TaN", "r²SCAN": {"guest_to_neighbours_A": {"Ta": [2.57, 2.57, 2.57], "N": [3.35]}, "largest_move_of_the_host_A": 0.04, "guest_Bader_charge_e": -0.74, "change_in_work_function_eV": 0.09}}, "notes_on_the_results": {"doubts": ["In r²SCAN, on the faces, the cell without the guest is magnetic, which may be an artefact.", "The clean Rh parts more easily within itself, so this isn't where the joint would break, and its own atoms may also gain by staying on the other face."]}}, "structure": {"about": "The lowest form at the interface, relaxed in r²SCAN, in Å, from the guest outwards. The interface is normal to z.", "cell": [[10.749, 0.0, 0.0], [-5.375, 9.309, 0.0], [-5.375, 3.103, 24.189]], "atoms": "Si 0.00 0.00 0.00; Rh 0.03 -1.48 -2.07; Rh -0.12 1.50 2.07; Rh -1.31 -2.24 0.13; Rh -1.30 0.84 -2.10; Rh 1.32 2.28 -0.01; Rh -2.64 0.11 0.10; Rh 1.37 -2.27 0.12; Rh 1.37 0.81 -2.15; Rh 2.70 0.00 0.06; Rh 1.20 -0.74 2.34; Rh -1.38 2.46 -0.01; Rh -1.48 -0.81 2.43; Rh -2.64 -1.48 -2.10; Rh 2.71 -1.52 -2.11; Rh 2.58 1.46 2.32; Rh 0.02 3.17 -2.17; Rh 0.00 -3.06 2.48; Rh -2.72 1.73 2.32; Rh -1.31 -3.81 -2.10; Rh -1.30 -0.72 -4.31; Rh 1.35 -3.81 -2.11; Rh -3.97 -2.25 0.07; Rh 1.39 3.77 2.20; Rh 1.37 -0.72 -4.32; Rh 0.02 -4.59 0.11; Rh -4.00 0.85 -2.11; Rh 0.04 1.61 -4.33; Rh 4.01 2.33 0.08; Rh 4.05 0.83 -2.12; Rh 2.70 3.16 -2.14; Rh -2.69 3.17 -2.15; Rh 4.11 -2.27 0.08; Rh 2.75 -2.98 2.37; Rh -1.24 3.98 2.17; Rh -4.05 2.40 0.06; Rh -4.03 -0.68 2.36; Rh 4.07 -0.76 2.37; Ta 0.50 1.51 4.51; Rh -2.63 -3.24 2.39; Ta -0.33 -1.37 4.60; Ta -2.41 0.76 4.56; Ta 2.51 -0.67 4.54; Rh 0.02 -3.04 -4.34; Rh 2.72 -4.56 0.07; Rh -2.66 1.60 -4.32; Rh -2.65 -4.64 0.07; Rh -5.35 0.06 0.07; Rh 2.72 1.64 -4.32; Rh -4.00 -0.72 -4.27; Rh -2.66 -3.03 -4.31; Rh 2.68 -3.05 -4.31; Rh 4.04 -0.72 -4.27; Ta -3.27 -2.02 4.55; Rh 4.06 -3.82 -2.13; Rh 5.41 -1.49 -2.11; Rh -1.34 3.93 -4.33; Rh 1.37 3.96 -4.32; Ta 1.62 -3.55 4.59; Ta -1.71 3.61 4.55; Ta 3.32 2.30 4.55; N 0.86 -0.15 6.04; Rh -5.41 1.58 2.35; Rh -3.93 4.05 2.37; N -2.04 -0.89 6.05; N -1.21 1.97 6.01; Ta 1.24 4.47 4.55; Rh 0.06 0.08 -6.52; Rh -5.38 3.18 -2.10; Rh 5.53 -3.10 2.31; N 0.01 -3.02 6.07; N 1.67 2.73 6.01; Rh -2.62 0.03 -6.47; Ta 4.50 -2.80 4.55; Rh 2.73 0.12 -6.48; Rh -5.35 1.63 -4.27; Rh -1.33 -2.27 -6.53; Ta -5.37 0.08 4.55; Rh 1.36 -2.25 -6.53; Rh -1.29 2.37 -6.52; N 2.89 -2.31 6.04; Rh 1.37 2.43 -6.52; N 3.73 0.57 6.01; Rh -4.02 3.94 -4.32; Ta -4.59 2.93 4.55; Rh 5.46 -4.59 0.02; N -4.12 1.26 6.01; Rh 5.38 -3.04 -4.30; Ta -0.39 -1.35 7.46; Ta 0.43 1.52 7.43; N -2.89 -3.72 6.05; N -0.43 4.85 6.01; Ta 2.50 -0.63 7.44; Ta -2.46 0.79 7.44; Rh 4.00 -2.28 -6.47; N -4.96 -1.59 6.01; Rh -3.97 2.35 -6.48; Rh 0.03 -4.58 -6.53; Rh 4.06 2.45 -6.47; Rh -6.64 3.84 2.37; N -3.32 4.12 6.05; Rh 6.77 -3.81 -2.13; Rh 5.39 0.07 -6.41; Ta -3.30 -2.07 7.44; Ta 1.66 -3.51 7.45; Rh 2.70 -4.63 -6.52; Ta -1.64 3.65 7.44; Ta 1.24 4.38 7.44; Rh -6.69 3.97 -4.31; Rh -1.25 0.73 -8.80; N 0.85 -0.15 8.88; Rh 0.00 -1.52 -8.80; Rh 1.49 0.97 -8.82; Ta 4.55 -2.79 7.44; N -2.05 -0.88 8.88; Ta -5.36 0.08 7.43; N -1.22 1.99 8.88; Ta -4.54 2.94 7.44; Rh 2.63 -1.36 -8.75; Rh -2.73 -1.60 -8.75; N -6.19 3.44 6.05; N 0.01 -3.02 8.88; Rh 0.01 3.18 -8.87; N 1.67 2.71 8.88; Rh -3.99 0.72 -8.60; Ta -6.62 5.14 4.59; Rh 6.68 -2.27 -6.48; Rh 4.15 0.94 -8.60; Rh 5.36 -4.60 -6.52; N 2.91 -2.31 8.88; Rh 1.33 -3.77 -8.80; Rh -1.28 -3.79 -8.80; Rh -2.64 3.00 -8.82; Rh 2.76 3.31 -8.80; N -4.12 1.27 8.88; N -0.41 4.85 8.88; Rh 5.26 -1.43 -8.60; N -4.95 -1.59 8.88; N -3.29 4.12 8.88; Rh 3.90 -3.81 -8.80; Ta -0.39 -1.35 10.31; Ta 0.44 1.51 10.32; Ta 2.50 -0.63 10.32; Ta -2.46 0.79 10.32; Rh -5.22 3.19 -8.75; Ta -7.43 2.24 7.44; Ta 0.80 -0.17 -10.98; Ta -3.30 -2.07 10.32; Ta -1.64 3.65 10.32; Ta -6.61 5.10 7.46; Ta -2.04 -0.80 -10.98; Ta -1.24 2.05 -11.01; Ta 1.25 4.38 10.32; Rh 8.04 -4.56 -6.52; N -7.01 0.56 8.88; N -6.19 3.42 8.88; Ta 0.02 -3.03 -11.00; Ta 1.62 2.66 -11.01; Ta 3.67 0.49 -10.97; Rh 6.56 -3.75 -8.82; Ta 4.55 -2.79 10.32; Ta 2.97 -2.36 -10.98; Ta -5.36 0.08 10.32; Ta -4.53 2.93 10.32; N 0.86 -0.17 11.72; Ta -4.14 1.36 -10.97; N -2.04 -0.89 11.72; N -1.20 1.97 11.75; N 0.01 -3.03 11.70; N 1.68 2.73 11.75; N 2.89 -2.32 11.72; Ta 2.10 -5.13 -10.98; Ta -3.71 5.80 10.31; N -4.11 1.26 11.74; Ta 5.89 -1.62 -10.97; N -0.43 4.84 11.75; N -4.96 -1.60 11.74; N -3.31 4.12 11.72; Ta 5.03 -4.48 -11.01; Ta -7.43 2.23 10.32; Ta -6.61 5.09 10.31; N -8.27 5.57 8.88; N -6.18 3.44 11.72; N -7.01 0.56 11.74; Ta 7.90 -3.78 -10.98; N -8.26 5.59 11.72; Ta 9.87 -5.92 -10.98"}, "run_times": ["relaxations with the learned potential PET-MAD, which propose the guest's sites, 3 runs (108 to 187 atoms): 167 to 500 s each on 16 vCPUs (AMD EPYC).", "r²SCAN relaxation, 3 runs (108 to 109 atoms): 135 to 287 s each on 8 vCPUs (AMD EPYC, Intel Xeon).", "r²SCAN single point, with a search for lower electronic states, in the DFT code, 3 runs (108 to 187 atoms): 35 to 117 s each on one H200.", "r²SCAN single point, with a search for lower electronic states, in the DFT code, 8 runs (108 to 187 atoms): 524 to 7,631 s each on 16 vCPUs (AMD EPYC, AMD EPYC 9755, Intel Xeon, Intel Xeon 6975P-C, Intel Xeon Platinum 8259CL).", "PBEsol stresses of the perfect crystal, for its lattice, in the DFT code (1 atoms): 6 s on 16 vCPUs (AMD EPYC).", "PBEsol single point, with a search for lower electronic states, in the DFT code, 2 runs (108 to 187 atoms): 187 to 1,076 s each on 16 vCPUs (AMD EPYC, Intel Xeon).", "PBEsol single point, with a search for lower electronic states, in the DFT code, 4 runs (108 to 188 atoms): 25 to 73 s each on one H100.", "RPBE stresses of the perfect crystal, for its lattice, in the DFT code (1 atoms): 5 s on 16 vCPUs (AMD EPYC).", "RPBE single point, with a search for lower electronic states, in the DFT code, 2 runs (108 to 187 atoms): 287 to 1,706 s each on 16 vCPUs (AMD EPYC, Intel Xeon).", "RPBE single point, with a search for lower electronic states, in the DFT code, 3 runs (108 to 187 atoms): 24 to 68 s each on one H200.", "r²SCAN relaxation, 2 runs (187 atoms): 17 to 68 s each on one H200.", "r²SCAN relaxation, 12 runs (187 to 188 atoms): 304 to 1,700 s each on 16 vCPUs (AMD EPYC, Intel Xeon).", "PBEsol single point, with a search for lower electronic states, in the DFT code, 2 runs (187 atoms): 43 to 46 s each on one H200.", "r²SCAN relaxation, 6 runs (187 to 188 atoms): 1,482 to 4,442 s each on 32 vCPUs (AMD EPYC, AMD EPYC 9755, Intel Xeon).", "r²SCAN single point, with a search for lower electronic states, in the DFT code, 3 runs (187 to 188 atoms): 3,866 to 9,121 s each on 32 vCPUs (AMD EPYC 9755, Intel Xeon).", "RPBE single point, with a search for lower electronic states, in the DFT code, 3 runs (187 to 188 atoms): 74 to 97 s each on one H100."]}